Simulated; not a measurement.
{"formula": "ZnIn6Bi", "space_group": "C2/m", "property": "electric field gradients and quadrupole couplings", "method": {"name": "r²SCAN", "program": "dft", "known_error": "In our tests on 74 crystals, 83 quadrupole couplings of various elements lay typically 10% from the measured ones, and within 25% four times in five, though small ones can be far off."}, "notes": ["The gradients are for atoms at rest. Vzz is the tensor's principal value of largest size. A coupling is the size of eQVzz/h, for the isotope's tabulated quadrupole moment Q (Stone, IAEA, INDC(NDS)-0833, 2021, and for Bi arXiv:2503.19488). A site's number counts its element's sites in the structure's order. The gradients are calculated with harder PAW data than usual, which can change the gradients at elements other than Bi by about a tenth.", "Spin–orbit coupling is left out, which can move the gradients at and beside In and Bi. In our tests it moved some heavy elements' by next to nothing, and Bi's in Bi₂Se₃ by over half.", "At Zn, In1 and In2, a coarser mesh of k-points may change the gradient by up to a quarter, or by 0.04 × 10²¹ V/m² where it is small."], "caution": "Some of these results are doubtful; see the notes after them.", "structure": {"cell": {"a": 7.234, "b": 10.693, "c": 6.105, "beta": 117.68}, "sites": [["Zn", "2a", 0, 0, 0], ["In", "4i", 0.4776, 0, 0.2346], ["In", "8j", 0.2218, 0.2361, 0.2398], ["Bi", "2c", 0, 0, 0.5]], "relaxed_in": "r²SCAN", "starting_structure": "a calculated one from the Alexandria database"}, "values": {"sites": {"Zn": {"Vzz_1e21_V_per_m2": -1.3, "asymmetry": 0.37, "isotope": "67Zn", "quadrupole_coupling_size_MHz": 3.82, "highest_NQR_line_MHz": 1.12}, "In1": {"Vzz_1e21_V_per_m2": -7.7, "asymmetry": 0.22, "isotope": "115In", "quadrupole_coupling_size_MHz": 144, "highest_NQR_line_MHz": 23.9}, "In2": {"Vzz_1e21_V_per_m2": -9.42, "asymmetry": 0.38, "isotope": "115In", "quadrupole_coupling_size_MHz": 176, "highest_NQR_line_MHz": 29.0}, "Bi": {"Vzz_1e21_V_per_m2": -14.7, "asymmetry": 0.53, "Vzz_axis": "along c (towards a neighbouring Zn)", "isotope": "209Bi", "quadrupole_coupling_size_MHz": 150, "highest_NQR_line_MHz": 24.4}}}, "ground_state": {"method": "r²SCAN", "program": "dft", "energy_above_hull_meV_per_atom": 86, "magnetic_order": "none"}, "notes_on_the_results": {"notes": ["At Bi, a coarser mesh of k-points changes the gradient by 10%.", "By Löwdin's projections, Bi's p orbital along the axis of Vzz holds 1.23 electrons, and the two across it 0.98 each on average. These counts move charge from anions to cations, so they compare only between sites with like neighbours, and to about 0.03 electron. In our tests such counts followed large changes of a gradient, but not always those of about 10%."]}, "run_times": {"this_property": ["r²SCAN single point with electric field gradients, 2 runs (8 atoms, 800 eV cutoff): 66 s (900 k-points) and 1.7 min (2,028 k-points) on 16 vCPUs (AMD EPYC).", "r²SCAN single point (8 atoms, 448 k-points): 16 s on 16 vCPUs (AMD EPYC).", "Together these used 49 vCPU-minutes."]}}